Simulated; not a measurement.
{"formula": "BaAl3Ge3", "space_group": "Pm-3n", "property": "Bader charges", "method": {"name": "r²SCAN, with Bader's analysis of the density", "program": "our DFT code", "known_error": "In our tests on over 100 crystals, our DFT code's and VASP's mean charges of an element differed by 0.01 e in the median, and by about 0.3 e at most, in perchlorates, where our DFT code's match a calculation with all the electrons."}, "notes": ["A Bader charge is not an oxidation state: in a salt it's usually smaller, and in an alloy it also counts how the atoms share the space.", "Our own script averages the atoms' charges, and gives any maximum of the density on a bond between two like atoms of a non-metal or metalloid to those atoms.", "Electrons between the atoms, as in an electride, count as an atom's unless the density has a maximum there."], "structure": {"cell": {"a": 7.057}, "sites": [["Ba", "2a", 0, 0, 0], ["Al", "6c", 0.25, 0, 0.5], ["Ge", "6d", 0.25, 0.5, 0]], "relaxed_in": "r²SCAN", "starting_structure": "a calculated one from the Alexandria database"}, "values": {"mean_charges_e": {"Ba": 1.46, "Al": 1.67, "Ge": -2.16}, "mean_basin_volumes_Å3": {"Ba": 30.7, "Al": 10.4, "Ge": 38.0}}, "ground_state": {"method": "r²SCAN", "program": "our DFT code", "energy_above_hull_meV_per_atom": 74, "magnetic_order": "none"}, "run_times": {"this_property": ["Our DFT code, r²SCAN single point with Bader charges (14 atoms, 256 k-points): 23 s on 4 vCPUs (AMD EPYC)."]}}